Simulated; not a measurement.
{"material": "Rh₂Si on AlAs(001)", "family": "semiconductors under one contact", "design": {"semiconductor": "AlAs", "face": "(001)", "contact": "Rh2Si"}, "name": "Rh₂Si on AlAs(001)", "semiconductor": "AlAs", "semiconductor_face": "(001)", "contact": "Rh2Si", "contact_structure": "Co₂Si type", "contact_space_group": "Pnma", "spin": "none, so any magnetic order is left out", "terminating_element": null, "segregated_element": null, "method": "Periodic cells of alternating semiconductor and contact, each with two interfaces and its own orientation of the contact, which takes the strain. The learned potential PET-MAD chose each cell's endings and arrangement. Our DFT code then relaxed all but the semiconductor's middle in r²SCAN (PAW, 480 eV). A barrier joins r²SCAN's Fermi level to the bulk's HSE06 band edges through the electrostatic potential in that middle, with spin–orbit coupling in the valence edge. It and the interface energy are means of the cell's two interfaces. The interface energy is against the bulk semiconductor and the strained contact, whose strain energy is the learned potential's, at the chemical potentials given, which are in the middle of any range that is left free, and against the pure element for any added atoms. That with no reservoir has each cell at the potentials that favour it least, of those that the two crystals allow. A relaxation has settled once its forces are under 0.12 eV/Å and the next step promises under 0.03 eV, or once they are under 0.35 eV/Å and two steps have gained under 0.03 eV.", "check_against_measurements": {"summary": "The calculated electron barriers were compared with 84 published values, for cleanly laid metals and a few silicides on 16 semiconductors, and their difference between two semiconductors under one contact was 0.42 eV off (root mean square), or 0.38 eV without two partly finished cases. Diamond, SiC, GaN and ZnO were then set aside, as their barriers had been 0.6 to 1.2 eV off in separate checks of changing the contact, and on the other eleven it was 0.30 eV off, against 0.58 eV for predicting none, with barriers that were 0.16 eV too low on average, and nearly 0.4 eV on ZnS, ZnTe and CdTe. The difference between two contacts on one III–V crystal was worse than predicting none, and so was that between two nitrides or other such compounds on Si or Ge. On Ge, counting a later comparison, six of the seven contacts that were calculated under 0.35 eV measure 0.49 to 0.60. The ordered alloys, InAs, GaSb, AlSb, AlP, BP, BAs, BeTe, CdSe, the polar faces of CdS, compound contacts on any of these but Si and Ge, hole barriers, interface energies and the effect of changing the face are unchecked.", "properties": {"electron barrier": {"bar": "missed, with an error in a change of 0.42 eV, against a bar of 0.40 and 1.50 for predicting no change, once two partly finished cases are counted", "least_change_taken_as_resolved": "0.45 eV"}}, "failed": {"a barrier's change between two contacts on one III–V crystal": "an error in a change of 0.22 eV, against a bar of 0.40 and 0.17 for predicting no change", "a barrier's change between two nitrides or other such compounds on Si or Ge": "an error in a change of 0.36 eV, against a bar of 0.40 and 0.26 for predicting no change"}}, "notes": ["with one cell, the barrier is that of the arrangement found, and another search could give a different one", "arsenic's chemical potential is against its layers as r²SCAN relaxed them, which lie much further apart than in grey arsenic", "every interface is clean and at 0 K; the search lets the outer 3 to 4 Å of each crystal mix, which for a reactive metal can take up most or all of the contact, as that may be only 11 Å thick", "the search is short and can miss the lowest arrangement, and the barriers have no image lowering or band bending", "the k-mesh is shifted to leave out the zone's centre, so states at a band's very edge aren't sampled; a negative barrier means that the Fermi level lies in the band, and its size is rough", "VASP supplied the band edges' small steps from the k-mesh to the true extrema, and the spin–orbit shift"], "electron_barrier_eV": 0.9, "hole_barrier_eV": 1.09, "hse06_band_gap_eV": 1.99, "interface_energy_J_per_m2": 0.85, "interface_energy_with_no_reservoir_J_per_m2": 1.59, "values_are": "means over the cells", "cells_without_a_result": 0, "barrier_standard_error_eV": 0.14, "barrier_standard_error_is": "from the 0.14 eV by which such a contact's cells usually scatter", "chemical_potentials_against_the_elements_eV": {"Al": -0.63, "As": -0.63, "Rh": -0.56, "Si": -1.12}, "cells": [{"contact_face": "(001)", "contact_strains_percent": [4.0, -3.5], "area_angstrom2": 64.4, "formula": "Al37As32Rh53Si24", "electron_barrier_eV": 0.9, "hole_barrier_eV": 1.09, "interface_energy_J_per_m2": 0.85, "rough_electron_barriers_at_the_semiconductors_upper_and_lower_faces_from_the_field_in_its_middle_eV": [0.99, 0.82], "k_mesh": [6, 2, 1], "largest_force_eV_per_angstrom": 0.108, "relaxation_settled": true, "thickest_mixed_layer_angstrom": 1.3, "contact_atoms": 77, "contact_atoms_over_3.6_angstrom_from_the_semiconductors": 47, "structure_from_the_learned_potential": {"lattice_angstrom": [[4.014, 4.014, 0.0], [-8.028, 8.028, 0.0], [1.55, -1.113, 39.504]], "species": ["Rh", "Rh", "Rh", "Si", "Si", "Si", "Rh", "Rh", "Rh", "Rh", "Rh", "Si", "Si", "Si", "Rh", "Rh", "Rh", "Al", "Al", "Al", "Rh", "Al", "Rh", "Rh", "As", "As", "As", "As", "Al", "Al", "Al", "Al", "As", "As", "As", "As", "Al", "Al", "Al", "Al", "As", "As", "As", "As", "Al", "Al", "Al", "Al", "As", "As", "As", "As", "Al", "Al", "Al", "Al", "As", "As", "As", "As", "Al", "Al", "Al", "Al", "As", "As", "As", "As", "Al", "Al", "Al", "Al", "As", "As", "As", "As", "Al", "Al", "Al", "Al", "As", "As", "As", "As", "Al", "Rh", "Al", "Al", "Al", "Rh", "Rh", "Al", "Rh", "Rh", "Rh", "Si", "Si", "Si", "Rh", "Rh", "Rh", "Rh", "Rh", "Rh", "Si", "Si", "Si", "Rh", "Rh", "Rh", "Rh", "Rh", "Rh", "Si", "Si", "Si", "Rh", "Rh", "Rh", "Rh", "Rh", "Rh", "Si", "Si", "Si", "Rh", "Rh", "Rh", "Rh", "Rh", "Rh", "Si", "Si", "Si", "Rh", "Rh", "Rh", "Rh", "Rh", "Rh", "Si", "Si", "Si", "Rh", "Rh", "Rh"], "cartesian_positions_angstrom": [[1.088, 4.486, -16.77], [-4.209, 9.832, -16.753], [-1.696, 7.046, -16.514], [-4.003, 7.413, -16.269], [-1.322, 4.762, -16.216], [1.48, 2.125, -16.174], [-0.235, 0.484, -15.906], [-3.06, 3.236, -15.86], [-5.536, 5.699, -15.81], [-5.663, 8.344, -14.787], [-0.346, 3.018, -14.789], [1.872, 5.313, -14.77], [-3.375, 10.653, -14.739], [-1.496, 7.975, -14.234], [-3.318, 6.392, -14.15], [-0.437, 5.827, -13.902], [2.421, 3.024, -13.874], [-2.216, 4.173, -13.656], [0.42, 0.944, -13.305], [-4.051, 8.461, -12.969], [-2.053, 10.07, -12.893], [0.489, 3.858, -12.603], [2.094, 5.895, -12.547], [-0.131, 8.146, -12.37], [-4.247, 10.512, -11.623], [-3.836, 6.358, -11.508], [-0.125, 6.022, -11.333], [0.11, 2.071, -11.032], [-2.031, 10.05, -10.259], [1.983, 5.978, -9.858], [-2.073, 6.005, -9.846], [-5.824, 9.973, -9.804], [-2.015, 8.12, -8.628], [-5.98, 7.901, -8.572], [-2.053, 3.99, -8.479], [2.012, 3.987, -8.452], [-3.987, 8.019, -7.132], [-7.981, 8.022, -7.098], [-0.06, 8.06, -7.101], [-0.019, 4.006, -7.067], [0.006, 1.994, -5.677], [-0.015, 6.038, -5.693], [-4.007, 6.035, -5.682], [-4.012, 10.021, -5.696], [-2.007, 10.034, -4.257], [2.007, 2.007, -4.257], [-2.007, 2.007, -4.257], [-2.007, 6.021, -4.257], [-6.021, 8.028, -2.838], [2.007, 4.014, -2.838], [-2.007, 4.014, -2.838], [-2.007, 8.028, -2.838], [0.0, 8.028, -1.419], [-4.014, 8.028, -1.419], [0.0, 0.0, -1.419], [0.0, 4.014, -1.419], [-4.014, 6.021, 0.0], [-4.014, 10.034, 0.0], [0.0, 2.007, 0.0], [0.0, 6.021, 0.0], [-2.007, 2.007, 1.419], [-2.007, 6.021, 1.419], [-2.007, 10.034, 1.419], [2.007, 2.007, 1.419], [-2.007, 4.014, 2.838], [-2.007, 8.028, 2.838], [-6.021, 8.028, 2.838], [2.007, 4.014, 2.838], [0.0, 0.0, 4.257], [0.0, 4.014, 4.257], [-4.014, 4.014, 4.257], [-4.014, 8.028, 4.257], [0.094, 1.988, 5.687], [0.018, 6.004, 5.628], [-4.104, 6.057, 5.664], [-4.003, 10.03, 5.779], [-2.042, 6.052, 6.94], [2.066, 5.919, 7.0], [-6.02, 6.064, 7.249], [2.03, 2.048, 7.258], [-2.299, 3.984, 8.138], [-1.963, 7.904, 8.571], [1.998, 4.101, 8.637], [-5.926, 8.079, 8.78], [-0.977, 4.826, 9.919], [-3.864, 7.835, 10.05], [-0.31, 0.787, 10.268], [0.99, 7.035, 10.285], [-5.274, 5.713, 10.296], [-1.34, 7.108, 10.891], [1.133, 4.638, 10.947], [-4.122, 10.004, 11.144], [-6.301, 7.947, 11.319], [-0.895, 2.694, 11.726], [-3.365, 5.173, 11.766], [1.396, 2.224, 12.278], [-3.863, 7.485, 12.369], [-1.061, 5.003, 12.494], [-2.155, 9.313, 12.567], [3.244, 3.896, 12.596], [0.595, 6.65, 12.814], [-4.797, 9.318, 13.533], [-2.027, 6.79, 13.685], [0.716, 4.022, 13.682], [-4.353, 4.438, 13.977], [-1.634, 1.7, 13.992], [-3.074, 11.015, 13.989], [0.688, 1.389, 14.507], [-1.921, 4.143, 14.584], [-4.69, 6.758, 14.513], [2.734, 3.392, 15.452], [0.023, 6.086, 15.511], [-2.681, 8.81, 15.442], [0.321, 3.708, 16.018], [-2.361, 6.392, 16.015], [-5.035, 9.062, 15.985], [-1.35, 2.035, 16.322], [-4.038, 4.718, 16.313], [-6.697, 7.404, 16.318], [1.197, 1.913, 17.326], [-1.505, 4.572, 17.351], [-4.157, 7.263, 17.322], [3.54, 4.255, 17.641], [0.858, 6.932, 17.664], [-1.814, 9.61, 17.639], [1.139, 4.547, 18.17], [-1.522, 7.215, 18.168], [-4.201, 9.892, 18.156], [-0.859, 2.516, 19.127], [-3.555, 5.206, 19.141], [-6.22, 7.877, 19.12], [1.517, 2.246, 19.666], [-1.138, 4.929, 19.643], [-3.824, 7.594, 19.656], [3.189, 3.902, 19.972], [0.532, 6.604, 20.006], [-2.161, 9.26, 19.975], [0.641, 4.066, 20.971], [-2.004, 6.717, 20.956], [-4.728, 9.37, 20.977], [2.319, 5.723, 21.282], [-0.352, 8.377, 21.328], [-3.038, 11.061, 21.266], [0.644, 1.44, 21.858], [-1.972, 4.11, 21.811], [-4.634, 6.726, 21.847]]}, "structure_relaxed_in_r2scan": {"lattice_angstrom": [[4.014, 4.014, 0.0], [-8.028, 8.028, 0.0], [1.576, -1.139, 39.524]], "species": ["Rh", "Rh", "Rh", "Si", "Si", "Si", "Rh", "Rh", "Rh", "Rh", "Rh", "Si", "Si", "Si", "Rh", "Rh", "Rh", "Al", "Al", "Al", "Rh", "Al", "Rh", "Rh", "As", "As", "As", "As", "Al", "Al", "Al", "Al", "As", "As", "As", "As", "Al", "Al", "Al", "Al", "As", "As", "As", "As", "Al", "Al", "Al", "Al", "As", "As", "As", "As", "Al", "Al", "Al", "Al", "As", "As", "As", "As", "Al", "Al", "Al", "Al", "As", "As", "As", "As", "Al", "Al", "Al", "Al", "As", "As", "As", "As", "Al", "Al", "Al", "Al", "As", "As", "As", "As", "Al", "Rh", "Al", "Al", "Al", "Rh", "Rh", "Al", "Rh", "Rh", "Rh", "Si", "Si", "Si", "Rh", "Rh", "Rh", "Rh", "Rh", "Rh", "Si", "Si", "Si", "Rh", "Rh", "Rh", "Rh", "Rh", "Rh", "Si", "Si", "Si", "Rh", "Rh", "Rh", "Rh", "Rh", "Rh", "Si", "Si", "Si", "Rh", "Rh", "Rh", "Rh", "Rh", "Rh", "Si", "Si", "Si", "Rh", "Rh", "Rh", "Rh", "Rh", "Rh", "Si", "Si", "Si", "Rh", "Rh", "Rh"], "cartesian_positions_angstrom": [[1.042, 4.488, -16.732], [-4.229, 9.859, -16.745], [-1.713, 7.084, -16.584], [-4.019, 7.421, -16.291], [-1.37, 4.791, -16.208], [1.466, 2.138, -16.157], [-0.262, 0.501, -15.903], [-3.102, 3.234, -15.812], [-5.548, 5.699, -15.786], [-5.675, 8.343, -14.797], [-0.378, 3.028, -14.775], [1.858, 5.319, -14.751], [-3.378, 10.661, -14.74], [-1.409, 7.947, -14.28], [-3.242, 6.405, -14.208], [-0.397, 5.782, -13.836], [2.406, 3.036, -13.951], [-2.218, 4.184, -13.619], [0.416, 0.92, -13.302], [-4.072, 8.417, -12.956], [-2.115, 10.036, -12.891], [0.516, 3.828, -12.576], [2.088, 5.93, -12.524], [-0.15, 8.15, -12.363], [-4.256, 10.534, -11.634], [-3.835, 6.354, -11.492], [-0.107, 6.042, -11.287], [0.134, 2.036, -11.032], [-2.028, 10.042, -10.276], [2.013, 5.983, -9.852], [-2.071, 6.013, -9.825], [-5.811, 9.958, -9.818], [-2.015, 8.124, -8.609], [-5.974, 7.894, -8.566], [-2.037, 3.994, -8.467], [2.025, 3.973, -8.456], [-3.988, 8.016, -7.129], [-7.976, 8.019, -7.102], [-0.052, 8.054, -7.102], [-0.004, 4.003, -7.069], [0.007, 1.992, -5.671], [-0.011, 6.034, -5.686], [-4.008, 6.032, -5.674], [-4.011, 10.02, -5.687], [-2.007, 10.034, -4.257], [2.007, 2.007, -4.257], [-2.007, 2.007, -4.257], [-2.007, 6.021, -4.257], [-6.021, 8.028, -2.838], [2.007, 4.014, -2.838], [-2.007, 4.014, -2.838], [-2.007, 8.028, -2.838], [0.0, 8.028, -1.419], [-4.014, 8.028, -1.419], [0.0, 0.0, -1.419], [0.0, 4.014, -1.419], [-4.014, 6.021, 0.0], [-4.014, 10.034, 0.0], [0.0, 2.007, 0.0], [0.0, 6.021, 0.0], [-2.007, 2.007, 1.419], [-2.007, 6.021, 1.419], [-2.007, 10.034, 1.419], [2.007, 2.007, 1.419], [-2.007, 4.014, 2.838], [-2.007, 8.028, 2.838], [-6.021, 8.028, 2.838], [2.007, 4.014, 2.838], [0.0, 0.0, 4.257], [0.0, 4.014, 4.257], [-4.014, 4.014, 4.257], [-4.014, 8.028, 4.257], [0.098, 1.991, 5.673], [0.016, 6.008, 5.629], [-4.113, 6.053, 5.652], [-4.008, 10.032, 5.757], [-2.054, 6.045, 6.928], [2.074, 5.935, 6.998], [-6.028, 6.063, 7.242], [2.032, 2.058, 7.245], [-2.316, 3.992, 8.139], [-1.969, 7.892, 8.564], [2.02, 4.106, 8.607], [-5.914, 8.089, 8.754], [-0.98, 4.816, 9.929], [-3.866, 7.841, 10.024], [-0.322, 0.793, 10.263], [0.975, 7.031, 10.304], [-5.26, 5.695, 10.334], [-1.379, 7.105, 10.896], [1.14, 4.604, 10.928], [-4.093, 10.018, 11.134], [-6.29, 7.951, 11.28], [-0.885, 2.685, 11.73], [-3.363, 5.174, 11.774], [1.405, 2.24, 12.225], [-3.861, 7.479, 12.343], [-1.05, 5.005, 12.49], [-2.153, 9.336, 12.596], [3.268, 3.901, 12.605], [0.6, 6.65, 12.801], [-4.82, 9.312, 13.492], [-2.029, 6.788, 13.672], [0.719, 4.011, 13.669], [-4.342, 4.444, 13.972], [-1.63, 1.702, 13.994], [-3.074, 11.02, 13.997], [0.698, 1.392, 14.516], [-1.925, 4.126, 14.574], [-4.681, 6.784, 14.52], [2.732, 3.386, 15.447], [0.022, 6.081, 15.505], [-2.695, 8.802, 15.441], [0.326, 3.706, 16.007], [-2.36, 6.396, 16.006], [-5.028, 9.068, 15.965], [-1.35, 2.026, 16.34], [-4.037, 4.716, 16.318], [-6.702, 7.403, 16.32], [1.221, 1.927, 17.319], [-1.48, 4.591, 17.338], [-4.143, 7.281, 17.32], [3.545, 4.257, 17.66], [0.862, 6.934, 17.684], [-1.806, 9.614, 17.646], [1.147, 4.559, 18.184], [-1.506, 7.228, 18.178], [-4.173, 9.91, 18.15], [-0.858, 2.515, 19.134], [-3.55, 5.202, 19.13], [-6.216, 7.892, 19.133], [1.513, 2.237, 19.678], [-1.135, 4.925, 19.651], [-3.837, 7.591, 19.666], [3.189, 3.914, 19.995], [0.546, 6.615, 20.043], [-2.144, 9.27, 19.989], [0.637, 4.041, 20.983], [-2.036, 6.71, 20.946], [-4.734, 9.364, 20.994], [2.322, 5.719, 21.323], [-0.351, 8.377, 21.355], [-3.037, 11.065, 21.281], [0.631, 1.41, 21.883], [-1.96, 4.108, 21.847], [-4.646, 6.711, 21.877]]}}], "notes_on_the_results": {"notes": ["the search could add or remove atoms at the chemical potentials given, as if from a reservoir, and the interface energy includes what that gained; had the two crystals been their only source, with pure elements left over, the same cells would give 1.59 J/m², or less if those elements reacted in turn"]}, "run_times": ["structure search with the learned potential PET-MAD (146 atoms): 959 s on 16 vCPUs (AMD EPYC).", "r²SCAN relaxation in our DFT code (146 atoms): 191 s on 16 vCPUs (AMD EPYC).", "r²SCAN single point in our DFT code (146 atoms): 818 s on 16 vCPUs (AMD EPYC)."]}